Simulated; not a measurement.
{"formula": "SrO", "space_group": "P6_3/mmc", "property": "phonon spectrum", "method": {"name": "harmonic phonons by finite displacements in r²SCAN", "program": "The DFT code for the forces and phonopy 4.13 for the interpolation, with our own scripts for the force constants and sums", "known_error": "In our tests of r²SCAN on insulators without moments, the highest optical frequency at Γ, without any longitudinal shift, was typically 1.3% from the measured one (91 crystals) and the entropy at 298 K 1.2% (62), with nine in ten within about 6 and 4%, but one soft polar mode was 30% too low."}, "notes": ["The force constants are from frozen waves at 4 distinct wavevectors, on a superlattice that is at least 7 Å across.", "The LO–TO splitting is from Born charges and ε∞ found by perturbation theory with r²SCAN.", "On a superlattice under 10 Å across the displacements may be off by 5% or more, since it has few of the long waves on which they rest.", "The sums over the modes are given whether or not the crystal survives to each temperature, and leave out anharmonicity and thermal expansion.", "An instability between the calculated wavevectors could be missed, as could a weak one to a uniform strain.", "The Debye temperature is that of a Debye spectrum with the same mean frequency, and can lie far from the usual one, which rests on the sound waves.", "The dispersion's lines are in the reciprocal axes of the conventional cell, and run from Γ up to the wave that doubles the primitive cell. A point with * is interpolated, which is least sure for the lowest branches, and can make a real mode imaginary. At ζ = 0 the longitudinal modes have their shift for that direction. On a superlattice under 10 Å across, a low mode with * can be off by half or more, as one was in our test of HfVGe. Only the lowest and the highest modes are listed, and … stands for the rest.", "The remaining notes are on the crystal's structure and ground state.", "The gap in r²SCAN is typically 20 to 30% too narrow, by our tests."], "structure": {"cell": {"a": 3.609, "c": 48.526}, "sites": [["Sr", "2a", 0, 0, 0], ["Sr", "2c", "1/3", "2/3", 0.25], ["Sr", "4e", 0, 0, 0.1254], ["Sr", "4f", "1/3", "2/3", 0.0627], ["Sr", "4f", "1/3", "2/3", 0.6873], ["O", "4e", 0, 0, 0.2181], ["O", "4f", "1/3", "2/3", 0.1564], ["O", "4f", "1/3", "2/3", 0.5309], ["O", "4f", "1/3", "2/3", 0.5946]], "relaxed_in": "r²SCAN", "starting_structure": "a guess, made by putting other elements into another crystal's structure, and relaxing or resizing it with learned potentials"}, "values": {"has_imaginary_modes": false, "highest_frequency_cm-1": 478, "optical_frequencies_at_gamma_cm-1": [20, 20, 21, 21, 39, 39, 42, 42, 42, 43, 55, 55, 67, 67, 76, 76, 80, 80, 83, 85, 89, 89, 95, 95, 101, 101, 103, 103, 108, 108, 108, 108, 110, 110, 121, 125, 158, 160, 187, 191, 210, 210, 210, 211, 211, 214, 214, 214, 218, 218, 221, 221, 222, 228, 228, 228, 229, 231, 231, 234, 239, 239, 241, 241, 246, 246, 255, 255, 256, 256, 266, 266, 267, 267, 269, 269, 270, 270, 451, 451, 452, 452, 457, 457, 467, 467, 467, 467, 475, 476, 477, 478, 478], "frequencies_at_zone_boundary_cm-1": {"A": [10, 10, 10, 10, 21, 21, 31, 31, 31, 31, 50, 50, 50, 50, 63, 63, 71, 71, 71, 71, 85, 85, 85, 85, 98, 98, 98, 98, 104, 104, 105, 105, 105, 105, 109, 109, 109, 109, 141, 141, 175, 175, 202, 202, 211, 211, 211, 211, 216, 216, 216, 216, 222, 222, 224, 224, 224, 224, 232, 232, 235, 235, 235, 235, 244, 244, 244, 244, 256, 256, 256, 256, 267, 267, 267, 267, 270, 270, 270, 270, 451, 451, 452, 452, 457, 457, 467, 467, 467, 467, 475, 475, 477, 477, 478, 478], "M": [108, 110, 111, 112, 113, 113, 114, 115, 115, 116, 118, 118, 119, 120, 121, 122, 123, 123, 123, 123, 123, 123, 125, 130, 132, 132, 135, 138, 140, 141, 142, 144, 185, 186, 188, 188, 191, 191, 199, 200, 203, 205, 214, 217, 221, 224, 225, 226, 236, 238, 239, 241, 242, 242, 243, 245, 246, 247, 249, 251, 252, 255, 259, 259, 260, 262, 272, 273, 273, 274, 280, 280, 281, 282, 312, 312, 316, 322, 324, 334, 334, 334, 335, 336, 336, 345, 347, 372, 374, 395, 401, 415, 419, 428, 430, 433], "L": [109, 109, 112, 112, 113, 113, 114, 114, 115, 115, 119, 119, 120, 120, 120, 120, 123, 123, 123, 123, 123, 123, 128, 128, 132, 132, 136, 136, 141, 141, 143, 143, 186, 186, 188, 188, 191, 191, 200, 200, 204, 204, 215, 215, 222, 222, 226, 226, 238, 238, 238, 238, 241, 241, 244, 244, 248, 248, 250, 250, 252, 252, 259, 259, 261, 261, 272, 272, 273, 273, 280, 280, 281, 281, 312, 312, 318, 318, 331, 331, 334, 334, 335, 335, 337, 337, 359, 359, 386, 386, 409, 409, 424, 424, 432, 432]}, "dispersion_cm-1": {"(ζ, 0, 0)": {"ζ = 0": [0, 0, 0, 20, 20, 21, 21, 39, 39, 42, 42, 42, 43, 55, 55, 67, 67, 76, 76, 80, 80, 83, 85, 89, 89, 95, 95, "…", 467, 475, 476, 477, 478, 478], "ζ = 1/4*": [72, 76, 77, 77, 79, 79, 84, 85, 88, 90, 92, 93, 100, 101, 103, "…", 425, 425, 437, 438, 443], "ζ = 1/2": [108, 110, 111, 112, 113, 113, 114, 115, 115, 116, 117, 118, 119, 120, 121, "…", 415, 419, 428, 430, 433]}, "(ζ, ζ, 0)": {"ζ = 0": [0, 0, 0, 20, 20, 21, 21, 39, 39, 42, 42, 42, 43, 55, 55, 67, 67, 76, 76, 80, 80, 83, 85, 89, 89, 95, 95, "…", 467, 475, 476, 477, 478, 478], "ζ = 1/3*": [110, 110, 112, 112, 114, 114, 116, 116, 118, 118, 123, 124, 129, 129, 133, 134, 157, 157, 158, 159, 159, 159, "…", 346, 349, 349, 350, 350, 351, 351], "ζ = 1/2": [108, 110, 111, 112, 113, 113, 114, 115, 115, 116, 117, 118, 119, 120, 120, "…", 415, 419, 428, 430, 433]}, "(0, 0, ζ)": {"ζ = 0": [0, 0, 0, 20, 20, 21, 21, 39, 39, 42, 42, 42, 43, 55, 55, 67, 67, 76, 76, 80, 80, 83, 85, 89, 89, 95, 95, "…", 467, 467, 467, 475, 475, 477, 477, 478, 478], "ζ = 1/4*": [5, 5, 11, 16, 16, 26, 26, 32, 35, 35, 45, 45, 53, 53, 53, 68, 68, 74, 74, 74, 82, 82, 88, 88, 94, "…", 467, 467, 467, 467, 475, 475, 477, 477, 478, 478], "ζ = 1/2": [10, 10, 10, 10, 21, 21, 31, 31, 31, 31, 50, 50, 50, 50, 63, 63, 71, 71, 71, 71, 85, 85, 85, 85, 98, 98, 98, 98, 104, 104, 105, 105, 105, 105, 109, 109, 109, 109, 141, 141, 175, 175, 202, 202, 211, 211, 211, 211, "…", 467, 467, 467, 467, 475, 475, 477, 477, 478, 478]}}, "density_of_states": {"bin_width_cm-1": 25, "percent_of_modes": [0, 1, 2, 5, 14, 10, 6, 10, 4, 10, 11, 7, 5, 4, 3, 3, 4, 3, 1, 0]}, "mean_frequency_cm-1": 225, "mean_frequency_by_element_cm-1": {"Sr": 147, "O": 303}, "debye_temperature_of_the_mean_frequency_K": 431, "widest_gap_cm-1": 0, "zero_point_energy_meV_per_atom": 41.8, "vibrational_free_energy_meV_per_atom": {"50 K": 42, "100 K": 39, "200 K": 26, "298 K": 2, "600 K": -111, "1000 K": -319}, "vibrational_entropy_J_per_K_mol_atoms": {"50 K": 1.7, "100 K": 7.3, "200 K": 18.6, "298 K": 27.0, "600 K": 43.5, "1000 K": 56.0}, "isochoric_heat_capacity_J_per_K_mol_atoms": {"50 K": 4.4, "100 K": 12.2, "200 K": 19.8, "298 K": 22.3, "600 K": 24.2, "1000 K": 24.7}, "isochoric_specific_heat_at_298_K_J_per_g_K": 0.431, "mean_on_site_force_constant_N_per_m": {"Sr": 125, "O": 91}, "rms_displacement_along_one_axis_at_298_K_Å": {"Sr": 0.077, "O": 0.088}, "rms_displacement_along_one_axis_at_0_K_Å": {"Sr": 0.039, "O": 0.061}, "rms_displacement_by_axis_at_298_K_Å": {"Sr": {"c": 0.078, "perpendicular to c": 0.076}, "O": {"c": 0.085, "perpendicular to c": 0.089}}}, "measured": ["Measured on SrO (rock salt, Fm-3m): Debye temperature 446 K (calorimetric, from very high temperature heat capacity).", "Measured on SrO (rock salt, Fm-3m): Debye temperature 437.8 K (298 K, from elastic constants, Hill average of single-crystal elastic constants, ultrasonic pulse).", "Measured on SrO (rock salt, Fm-3m): Debye temperature 438.5 K (296 K, from elastic constants, Hill average of single-crystal elastic constants, ultrasonic pulse).", "Measured on SrO (Fm-3m): heat capacity 45.41 J/(mol K) (298.15 K).", "Measured on SrO (Fm-3m): heat capacity 44.736 J/(mol K) (298 K, from polynomial fit against temperature).", "Measured on SrO (Fm-3m): heat capacity 45 J/(mol K), or 22.5 J/(K·mol of atoms) (298.15 K, evaluated compilation).", "Measured on SrO (Fm-3m): highest zone-centre phonon 224 cm⁻¹.", "Measured on SrO (Fm-3m): highest zone-centre phonon 224.2 cm⁻¹ (TO mode).", "Measured on SrO (Fm-3m): standard entropy 55.2 J/(mol K), or 27.6 J/(K·mol of atoms) (298 K).", "Measured on SrO (Fm-3m): standard entropy 54.4 J/(mol K) (298 K).", "Measured on SrO (Fm-3m): standard entropy 54.4 J/(mol K) (298.15 K, evaluated compilation)."], "ground_state": {"method": "r²SCAN", "program": "dft", "energy_above_hull_meV_per_atom": 37, "magnetic_order": "none"}, "notes_on_the_results": {"notes": ["The optical frequencies at Γ are without the shift of the longitudinal modes, which takes none above the highest.", "The zone's boundary is listed only where a wave doubles the cell. The softest mode there has 85% of its kinetic energy on Sr and 15% on O, and moves the atoms mostly perpendicular to c.", "The spectrum has no gap wider than 6 cm⁻¹.", "The remaining notes are on the crystal's structure and ground state.", "The crystal's relaxation began in space group Cmcm with 32 atoms in the primitive cell, and ended within 0.03 Å of the higher symmetry of space group P6_3/mmc.", "The crystal lies 37 meV per atom above another structure of this formula, a measured one (COD 7200689) in space group Fm-3m."]}, "run_times": {"this_property": ["r²SCAN single point, 63 runs: from 16 s (32 atoms, 96 k-points) to 2.1 min (64 atoms, 48 k-points) on 16 vCPUs (AMD EPYC), summing to 65 min.", "r²SCAN DFPT permittivity and Born charges with their ground state (32 atoms, 49 k-points, further k-points of its own for the field's response): 66 s on 16 vCPUs (AMD EPYC).", "phonopy, phonon spectrum and thermal properties from given force constants (32 atoms): 8 s on 4 vCPUs (Intel Xeon).", "phonopy, phonon density of states from given force constants (32 atoms): 3 s on 4 vCPUs (Intel Xeon).", "phonopy, phonon dispersion from given force constants (32 atoms): 2 s on 4 vCPUs (Intel Xeon).", "Together these used 18 vCPU-hours."]}}